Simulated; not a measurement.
{"formula": "CaScAl2", "space_group": "P4/mmm", "property": "relaxed structure and formation energy", "method": {"name": "r²SCAN", "program": "our DFT code", "known_error": "On alloys and other crystals with few anions or none in our tests, it missed measured formation enthalpies by 0.05 eV per atom and volumes by 1.5% on average. Its competing phases and elements may have used any of our builds. Put on one zero, their energies agreed within 0.13 meV per atom in nine of ten, but about one magnetic run in fifty ended in another state."}, "notes": ["A learned potential took the relaxation's first steps, and DFT finished it. No distortion of lower symmetry was looked for, except any that an order of spins or orbitals brings, so the crystal may be unstable against one.", "The hull is built from a list of measured and predicted phases of these elements, in the same method. Most of those were relaxed by a learned potential and then loosely by DFT, which in a few left the potential's cell as it was.", "In our tests the cohesive energies of 22 transition metals missed by 0.4 eV per atom on average, and a compound carries its elements' errors in proportion.", "The states at the Fermi level are averaged over about 0.1 eV.", "The formation energy is relative to fcc Ca, hcp Sc (ferromagnetic in r²SCAN, unlike the real metal; the moments lower that metal by about 40 meV per Sc atom) and fcc Al.", "Our list of phases has no other structure of this formula, so none was compared."], "structure": {"cell": {"a": 3.507, "c": 7.178}, "sites": [["Ca", "1a", 0, 0, 0], ["Sc", "1b", 0, 0, 0.5], ["Al", "2h", 0.5, 0.5, 0.2832]], "relaxed_in": "r²SCAN", "before_relaxation": {"source": "a calculated one from the Alexandria database", "space_group": "P4/mmm", "cell": {"a": 3.503, "c": 7.209}, "sites": [["Ca", "1a", 0, 0, 0], ["Sc", "1b", 0, 0, 0.5], ["Al", "2h", 0.5, 0.5, 0.2813]]}}, "values": {"formation_energy_eV_per_atom": -0.333, "energy_above_hull_meV_per_atom": 69, "cohesive_energy_eV_per_atom": 3.66, "band_gap_eV": 0.0, "states_at_fermi_level_per_eV_per_atom": 0.48, "unenhanced_sommerfeld_coefficient_mJ_per_K2_per_mol_of_atoms": 1.13, "density_g_per_cm3": 2.61, "volume_Å3_per_atom": 22.07, "magnetic_order": "none", "dimensions_of_bonding": 3, "is_polar": false, "nearest_neighbours_Å": {"Sc–Al": 2.93, "Ca–Al": 3.21}, "neighbours": {"Ca": "8 Al at 3.21 Å, 4 Ca at 3.51 Å and 2 Sc at 3.59 Å", "Sc": "8 Al at 2.93 Å, 4 Sc at 3.51 Å and 2 Ca at 3.59 Å", "Al": "4 Sc at 2.93 Å, 1 Al at 3.11 Å and 4 Ca at 3.21 Å"}, "lowest_mixture_of_other_formulas": [{"formula": "ScAl2", "space_group": "Fd-3m", "share_of_atoms": 0.469, "formation_energy_eV_per_atom": -0.53, "structure_is_from": "the Materials Project"}, {"formula": "Ca8Al3", "space_group": "P-1", "share_of_atoms": 0.344, "formation_energy_eV_per_atom": -0.185, "structure_is_from": "the Materials Project"}, {"formula": "ScAl", "space_group": "Pbam", "share_of_atoms": 0.188, "formation_energy_eV_per_atom": -0.479, "structure_is_from": "OQMD"}], "energy_above_that_mixture_meV_per_atom": 69}, "repeats": [{"of": "relaxation and ground state", "report": ["VASP relaxed CaScAl₂ again in r²SCAN, from our DFT code's structure but with its own starting spins, with VASP's own PAW files and energies of the elements. Our DFT code's values are in brackets.", "It has space group P4/mmm, with a = 3.502 Å (3.507 Å), c = 7.182 Å (7.178 Å), and no atom shifted by more than 0.003 Å within the cell.", "Formation energy: −0.330 eV per atom (−0.333).", "Volume: 22.03 Å³ per atom (22.07).", "Gap: 0.00 eV (0.00)."], "run_times": {"this_calculation": ["The learned potential PET-OMat, finite-difference Hessian to precondition DFT's relaxation, 2 runs (4 atoms): 8 to 10 s each on 4 vCPUs (AMD EPYC)."]}}], "notes_on_the_results": {"notes": ["No lower state came from starting with parallel or opposed spins."]}, "run_times": {"relaxation_and_ground_state": ["The learned potential PET-MAD, first guess at the structure, which DFT may not use (4 atoms): 12 s on 4 vCPUs (AMD EPYC).", "Our DFT code, r²SCAN single point, 10 runs: from 5 s (4 atoms, 384 k-points, light settings) to 9 s (4 atoms, 400 k-points, light settings) on 4 vCPUs (AMD EPYC), summing to 70 s.", "Our DFT code, r²SCAN relaxation (4 atoms, 432 k-points, 5 steps): 13 s on 4 vCPUs (AMD EPYC).", "Our DFT code, r²SCAN relaxation (4 atoms, 2,352 k-points, 6 steps): 12 s on 16 vCPUs (AMD EPYC).", "Our DFT code, r²SCAN single point with band energies (4 atoms, 486 k-points, bands at 242 k-points): 7 s on 4 vCPUs (AMD EPYC).", "Together these used 10 vCPU-minutes."]}}